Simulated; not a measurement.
{"formula": "Ti5Sb8", "space_group": "I4_122", "property": "Bader charges", "method": {"name": "r²SCAN, with Bader's analysis of the density", "program": "our DFT code", "known_error": "In our tests on over 100 crystals, our DFT code's and VASP's mean charges of an element differed by 0.01 e in the median, and by about 0.3 e at most, in perchlorates, where our DFT code's match a calculation with all the electrons."}, "notes": ["Sites are numbered by element in the order of the structure's list, and are given only where an element's atoms differ by 0.05 e or more.", "A Bader charge is not an oxidation state: in a salt it's usually smaller, and in an alloy it also counts how the atoms share the space.", "Our own script averages the atoms' charges, and gives any maximum of the density on a bond between two like atoms of a non-metal or metalloid to those atoms.", "Electrons between the atoms, as in an electride, count as an atom's unless the density has a maximum there.", "The values leave out spin–orbit coupling."], "structure": {"cell": {"a": 6.51, "c": 26.373}, "sites": [["Ti", "4a", 0, 0, 0], ["Ti", "8c", 0, 0, 0.2037], ["Ti", "8c", 0, 0, 0.4017], ["Sb", "8d", 0.3282, 0.3282, 0], ["Sb", "8f", 0.1595, 0.25, 0.125], ["Sb", "16g", 0.1594, 0.7022, 0.9384]], "relaxed_in": "r²SCAN", "starting_structure": "a calculated one from the Open Quantum Materials Database"}, "values": {"mean_charges_e": {"Ti": 1.25, "Sb": -0.78}, "charges_of_unlike_sites_e": {"Sb1": -0.81, "Sb2": -0.72, "Sb3": -0.79}, "mean_basin_volumes_Å3": {"Ti": 11.7, "Sb": 27.6}}, "ground_state": {"method": "r²SCAN", "program": "our DFT code", "energy_above_hull_meV_per_atom": 19, "magnetic_order": "none"}, "run_times": {"this_property": ["Our DFT code, r²SCAN single point with Bader charges (26 atoms, 243 k-points): 74 s on 16 vCPUs (Intel Xeon)."]}}